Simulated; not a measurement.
{"formula": "Ni3V2O8", "space_group": "Cmce", "property": "relaxed structure and formation energy", "method": {"name": "r²SCAN+U (U = 2.4 eV on Ni and 1 eV on V)", "program": "dft", "known_error": "On oxides and halides with a U in our tests, it missed measured formation enthalpies by 0.03 eV per atom and volumes by 1% on average. Its competing phases and elements may have used one too. Put on one zero, their energies agreed within 0.13 meV per atom in nine of ten, but about one magnetic run in fifty ended in another state."}, "notes": ["A learned potential took the relaxation's first steps, and DFT finished it. No distortion of lower symmetry was looked for, except any that an order of spins or orbitals brings, so the crystal may be unstable against one.", "The hull is built from a list of measured and predicted phases of these elements, in the same method. Most of those were relaxed by a learned potential and then loosely by DFT, which in a few left the potential's cell as it was.", "The energies of the metals with a U, and of O₂, F₂ and Cl₂, each have a shift that is fitted to measured formation enthalpies.", "A label such as Ni1 counts that element's sites, in the structure's order.", "The formation energy is relative to Ni's fitted energy, V's fitted energy and O₂'s fitted energy.", "Our list of phases has no other structure of this formula, so none was compared.", "In our tests on oxides of divalent Mn or Ni, the gap in r²SCAN with a U was mostly too narrow, by up to 1.8 eV.", "r²SCAN+U can choose the wrong magnetic order, or give one to a crystal that really has none."], "caution": "Some of these results are doubtful; see the notes after them.", "structure": {"cell": {"a": 5.92, "b": 11.402, "c": 8.238}, "sites": [["Ni", "4a", 0, 0, 0], ["Ni", "8e", 0.25, 0.1304, 0.25], ["V", "8f", 0, 0.124, 0.6188], ["O", "8f", 0, -0.0004, 0.2459], ["O", "8f", 0, 0.2489, 0.2298], ["O", "16g", 0.2338, 0.1187, 0.4992]], "relaxed_in": "r²SCAN+U (U = 2.4 eV on Ni and 1 eV on V)", "before_relaxation": {"source": "a measured one from the Crystallography Open Database", "space_group": "Cmce", "cell": {"a": 5.933, "b": 11.385, "c": 8.239}, "sites": [["Ni", "4a", 0, 0, 0], ["Ni", "8e", 0.25, 0.131, 0.25], ["V", "8f", 0, 0.124, 0.62], ["O", "8f", 0, 0.001, 0.241], ["O", "8f", 0, 0.249, 0.233], ["O", "16g", 0.237, 0.121, 0.495]]}}, "values": {"formation_energy_eV_per_atom": -1.895, "energy_above_hull_meV_per_atom": 0, "band_gap_eV": 2.83, "gap_is_direct": false, "least_direct_gap_eV": 2.93, "density_g_per_cm3": 4.85, "volume_Å3_per_atom": 10.69, "magnetic_order": "ferrimagnetic", "kind_of_order_is_decided_in_this_method": false, "net_moment_μB_per_formula_unit": 2.0, "dimensions_of_bonding": 3, "is_polar": false, "nearest_neighbours_Å": {"V–O": 1.7, "Ni–O": 2.01}, "neighbours": {"Ni1": "6 O (2 at 2.03 and 4 at 2.08 Å) [NiO₆ octahedron, angles 81 to 99°]", "Ni2": "6 O (2 at 2.01, 2 at 2.06 and 2 at 2.10 Å) [NiO₆ octahedron, angles 86 to 96°]", "V": "4 O (2 at 1.70, 1 at 1.71 and 1 at 1.80 Å) [VO₄ tetrahedron]", "O1": "1 V at 1.80 Å and 3 Ni (1 at 2.03 and 2 at 2.10 Å)", "O2": "1 V at 1.71 Å and 2 Ni at 2.01 Å", "O3": "1 V at 1.70 Å and 2 Ni at 2.06 and 2.08 Å"}, "shortest_distances_of_other_pairs_Å": {"Ni–Ni": 2.94, "Ni–V": 3.35, "V–V": 3.44}, "lowest_mixture_of_other_formulas": [{"formula": "Ni2V2O7", "space_group": "P2_1/c", "share_of_atoms": 0.846, "formation_energy_eV_per_atom": -1.987, "structure_is_from": "the Materials Project"}, {"formula": "NiO", "space_group": "Fm-3m", "share_of_atoms": 0.154, "formation_energy_eV_per_atom": -1.234, "structure_is_from": "the Materials Project"}], "energy_above_that_mixture_meV_per_atom": -24}, "measured": ["Measured at an unlisted temperature: a = 5.933 Å, b = 11.385 Å and c = 8.239 Å (Isasi, Journal of Alloys and Compounds 322, 89, 2001; COD 1526438). The relaxed volume is 0.1% smaller. In the measured cell, the relaxed fractional coordinates put every atom within 0.05 Å of its measured place.", "The measured magnetic order is antiferromagnetic, commensurate, with a weak ferromagnetic moment, at 1.6 K, by neutron diffraction, on a powder and a single crystal (Kenzelmann et al., arXiv:cond-mat/0510386, 2005).", "The measured Néel temperature is 9.1 K, into an incommensurate order, by neutron diffraction, on a powder and a single crystal (Kenzelmann et al., arXiv:cond-mat/0510386, 2005).", "The measured direction of the moments is mainly along the 5.9 Å axis, below 4 K, by neutron diffraction, on a powder and a single crystal (Kenzelmann et al., arXiv:cond-mat/0510386, 2005).", "The measured Weiss temperature is −17 ± 2 K, along a, from the magnetic susceptibility, on a single crystal (assessed by Kenzelmann et al., arXiv:cond-mat/0510386, 2005). In this crystal's measurements the axes have been renamed where needed, so that they should be the calculated cell's. The papers may name them otherwise.", "The measured Weiss temperature is −20 ± 2 K, along b, from the magnetic susceptibility, on a single crystal (assessed by Kenzelmann et al., arXiv:cond-mat/0510386, 2005). In this crystal's measurements the axes have been renamed where needed, so that they should be the calculated cell's. The papers may name them otherwise.", "The measured Weiss temperature is −19 ± 2 K, along c, from the magnetic susceptibility, on a single crystal (assessed by Kenzelmann et al., arXiv:cond-mat/0510386, 2005). In this crystal's measurements the axes have been renamed where needed, so that they should be the calculated cell's. The papers may name them otherwise.", "The measured bulk modulus is 143 GPa, by high-pressure x-ray diffraction (quoted by Sánchez-Martín et al., Journal of Physical Chemistry C, 2023).", "The measured linear thermal expansion is 8 × 10⁻⁶/K, at room temperature (quoted by Rahimi Mosafer et al., Inorganic Chemistry, 2026).", "A real order can be non-collinear, or repeat over a longer distance than any of the few arrangements that are calculated.", "Measured: band gap 2.35 eV (Kagome staircase, commensurate antiferromagnetic state, single crystal, 1.6 K, optical absorption).", "Measured: band gap 2.29 eV (Kagome staircase, single crystal, 300 K, optical absorption).", "Measured: density 4.86 g/cm³ (powder, X-ray density, X-ray and neutron diffraction).", "Measured: volume 10.65 Å³/atom (diffraction)."], "notes_on_the_results": {"notes": ["Through its 6 O, each Ni shares edges with 4 Ni, and corners with 6 V. Through its 4 O, V shares corners with 9 Ni.", "The relaxed crystal is itself among the listed phases, one from the Materials Project, and the Materials Project or the COD lists a sample in its space group.", "The magnetic order is undecided, since the lowest states are too close to rank with confidence.", "The gap depends on the order: in r²SCAN+U and on the same k-points, another state, with opposed spins and no net moment, has a gap that is 0.07 eV wider.", "Occupations of the d shells' natural orbitals, out of 1 for each spin, with U = 2.4 eV on Ni and 1 eV on V: Ni1, majority 1.00 × 3, 0.99 × 2 and minority 0.99 × 3, 0.15, 0.13; Ni2, majority 1.00 × 3, 0.99 × 2 and minority 0.99 × 3, 0.14 × 2; V, majority 0.36, 0.35, 0.33, 0.30, 0.29 and minority 0.35, 0.34, 0.32, 0.29, 0.27.", "The band gap runs from the top of the valence bands at the zone-boundary point k = (0, 1, 0) in the majority spin to the bottom of the conduction bands at a point near k = (0.06, 0, 0.42) in the other. The least direct gap within one spin lies at Γ. Here k is in the reciprocal axes of the conventional cell."]}, "run_times": {"relaxation_and_ground_state": ["The learned potential PET-OMat, first guess at the structure, which DFT may not use (26 atoms): 10 s on 4 vCPUs (AMD EPYC).", "r²SCAN+U single point, 11 runs (26 atoms): from 9 s (45 k-points, light settings) to 3.4 min (160 k-points, spin-polarised) on 4 vCPUs, summing to 8.0 min.", "r²SCAN+U single point, 15 runs (spin-polarised, light settings): from 10 s (26 atoms, 45 k-points) to 37 s (52 atoms, 24 k-points) on 16 vCPUs, summing to 5.0 min.", "r²SCAN+U relaxation (26 atoms, 45 k-points, spin-polarised, 6 steps): 1.9 min on 4 vCPUs (AMD EPYC 7R43).", "r²SCAN+U single point with band energies (26 atoms, 160 k-points, bands at 64 k-points, spin-polarised): 2.6 min on 4 vCPUs (Intel Xeon Platinum 8259CL).", "r²SCAN+U single point with band energies, 2 runs (26 atoms, 160 k-points, spin-polarised): 17 s (bands at 27 k-points) and 31 s (bands at 17 k-points) on 16 vCPUs.", "Together these used 2.4 vCPU-hours."]}}